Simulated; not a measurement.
{"formula": "K2BiHgO4", "space_group": "C2", "property": "relaxed structure and formation energy", "method": {"name": "r²SCAN", "program": "dft", "known_error": "On oxides and halides in our tests, it missed measured formation enthalpies by 0.07 eV per atom and volumes by 1% on average. Its competing phases and elements may have used any of our builds. Put on one zero, their energies agreed within 0.13 meV per atom in nine of ten, but about one magnetic run in fifty ended in another state."}, "notes": ["A learned potential took the relaxation's first steps, and DFT finished it. No distortion of lower symmetry was looked for, except any that an order of spins or orbitals brings, so the crystal may be unstable against one.", "The values with spin–orbit coupling rest on a further run, with no atom moved and the spins started along c. All the others leave it out. In our tests on four compounds of Pb, formation energies lay 0.12 eV per atom below measured enthalpies on average without the coupling, and 0.03 below with it.", "The hull is built from a list of measured and predicted phases of these elements, in the same method. Most of those were relaxed by a learned potential and then loosely by DFT, which in a few left the potential's cell as it was.", "Without spin–orbit coupling, which lowers free atoms of Tl, Pb, Bi and Po, the cohesive energy is too high.", "A label such as K1 counts that element's sites, in the structure's order.", "The formation energy is relative to bcc K, rhombohedral Bi, solid Hg and O₂ molecules.", "Our list of phases has no other structure of this formula, so none was compared.", "Its gap is called direct or indirect in the zone of the magnetic cell, which is twice as large as the crystal's primitive cell and folds its bands.", "Where the moments lie on non-metals, the gap in r²SCAN can be far narrower than a hybrid functional's.", "r²SCAN can choose the wrong magnetic order, or give one to a crystal that really has none."], "structure": {"cell": {"a": 7.81, "b": 7.695, "c": 6.039, "beta": 127.71}, "sites": [["K", "2a", 0, 0, 0], ["K", "2b", 0, 0.756, 0.5], ["Bi", "2a", 0, 0.4837, 0], ["Hg", "2b", 0, 0.2597, 0.5], ["O", "4c", 0.1696, 0.3008, 0.9388], ["O", "4c", 0.244, 0.5315, 0.4358]], "relaxed_in": "r²SCAN", "before_relaxation": {"source": "a calculated one from the Alexandria database", "space_group": "C2", "cell": {"a": 7.993, "b": 7.972, "c": 6.168, "beta": 128.44}, "sites": [["K", "2a", 0, 0, 0], ["K", "2b", 0, 0.7569, 0.5], ["Bi", "2a", 0, 0.4748, 0], ["Hg", "2b", 0, 0.2481, 0.5], ["O", "4c", 0.1743, 0.3001, 0.9431], ["O", "4c", 0.2409, 0.5433, 0.4294]]}}, "values": {"formation_energy_eV_per_atom": -1.129, "energy_above_hull_meV_per_atom": 85, "cohesive_energy_eV_per_atom": 3.11, "band_gap_eV": 0.84, "gap_is_direct": false, "least_direct_gap_eV": 1.05, "density_g_per_cm3": 6.38, "volume_Å3_per_atom": 17.94, "magnetic_order": "antiferromagnetic", "kind_of_order_is_decided_in_this_method": true, "net_moment_μB_per_formula_unit": 0.0, "formation_energy_with_spin_orbit_eV_per_atom": -1.08, "band_gap_with_spin_orbit_eV": 0.84, "dimensions_of_bonding": 3, "is_polar": true, "nearest_neighbours_Å": {"Bi–O": 2.11, "Hg–O": 2.14, "K–O": 2.71}, "neighbours": {"K1": "6 O (2 at 2.71, 2 at 2.80 and 2 at 2.83 Å) [KO₆ octahedron, angles 69 to 114°]", "K2": "6 O (2 at 2.75 and 4 at 2.77 Å) [KO₆ octahedron, angles 71 to 103°]", "Bi": "4 O (2 at 2.11 and 2 at 2.13 Å) [BiO₄, with angles of 95, 97, 99 and 160°]", "Hg": "4 O (2 at 2.14 and 2 at 2.51 Å, the nearest two 163° apart) [HgO₄, with angles of 91, 95, 97 and 163°]", "O1": "1 Bi at 2.11 Å, 1 Hg at 2.14 Å (Bi–O–Hg 110°) and 3 K (1 at 2.75, 1 at 2.80 and 1 at 2.83 Å)", "O2": "1 Bi at 2.13 Å, 1 Hg at 2.51 Å and 3 K (1 at 2.71 and 2 at 2.77 Å)"}, "shortest_distances_of_other_pairs_Å": {"Bi–Hg": 3.48, "K–K": 3.56, "K–Bi": 3.61, "K–Hg": 3.62}, "lowest_mixture_of_other_formulas": [{"formula": "K3BiHg2O6", "space_group": "C2/m", "share_of_atoms": 0.75, "formation_energy_eV_per_atom": -1.12, "structure_is_by_analogy": true}, {"formula": "KBiO2", "space_group": "C2/c", "share_of_atoms": 0.25, "formation_energy_eV_per_atom": -1.496, "structure_is_from": "the Materials Project"}], "energy_above_that_mixture_meV_per_atom": 85}, "notes_on_the_results": {"notes": ["Through its 4 O, Bi shares corners with 4 Hg. Through its 4 O, Hg shares corners with 4 Bi. That count leaves out K."]}, "run_times": {"relaxation_and_ground_state": ["The learned potential PET-MAD, first guess at the structure, which DFT may not use (8 atoms): 10 s on 4 vCPUs (Intel Xeon).", "r²SCAN single point, 12 runs: from 12 s (8 atoms, 80 k-points, light settings) to 27 s (16 atoms, 50 k-points, spin-polarised, light settings) on 4 vCPUs (Intel Xeon), summing to 4.3 min.", "r²SCAN single point, 6 runs (spin-polarised): from 9 s (16 atoms, 40 k-points, light settings) to 24 s (16 atoms, 144 k-points) on 16 vCPUs (Intel Xeon), summing to 1.7 min.", "r²SCAN relaxation (8 atoms, 294 k-points, spin-polarised, 7 steps): 44 s on 16 vCPUs (Intel Xeon).", "r²SCAN single point (8 atoms, 80 k-points, spin-polarised, light settings): 79 s on 4 vCPUs (Intel Xeon).", "r²SCAN single point (16 atoms, 40 k-points, spin-polarised, light settings): 55 s on 16 vCPUs (Intel Xeon).", "r²SCAN single point with band energies, 4 runs (16 atoms, spin-polarised): from 14 s (40 k-points, bands at 13 k-points) to 36 s (144 k-points, bands at 161 k-points) on 16 vCPUs, summing to 96 s.", "r²SCAN+SOC single point with band energies (16 atoms, 40 k-points, bands at 13 k-points): 43 s on 16 vCPUs (Intel Xeon).", "Together these used 1.9 vCPU-hours."]}}